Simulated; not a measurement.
{"formula": "Ba3SiO", "space_group": "C2/m", "property": "relaxed structure and formation energy", "method": {"name": "r²SCAN+rVV10", "program": "dft"}, "notes": ["A label such as Ba1 counts that element's sites, in the structure's order.", "The formation energy is relative to bcc Ba, diamond Si and O₂ molecules."], "caution": "Some of these results are doubtful; see the notes after them.", "structure": {"cell": {"a": 14.901, "b": 4.877, "c": 10.299, "beta": 106.11}, "sites": [["Ba", "4i", -0.0035, 0, 0.3088], ["Ba", "4i", 0.2448, 0, 0.6617], ["Ba", "4i", 0.3458, 0, 0.0667], ["Si", "4i", 0.4142, 0, 0.4686], ["O", "4i", 0.1949, 0, 0.8752]], "relaxed_in": "r²SCAN+rVV10", "before_relaxation": {"source": "a calculated one from the Alexandria database", "space_group": "C2/m", "cell": {"a": 15.663, "b": 4.763, "c": 10.625, "beta": 103.03}, "sites": [["Ba", "4i", 0.0135, 0, 0.3181], ["Ba", "4i", 0.2311, 0, 0.6592], ["Ba", "4i", 0.3465, 0, 0.0571], ["Si", "4i", 0.4182, 0, 0.461], ["O", "4i", 0.2024, 0, 0.8811]]}}, "values": {"formation_energy_eV_per_atom": -1.34, "cohesive_energy_eV_per_atom": 4.21, "band_gap_eV": 0.0, "states_at_fermi_level_per_eV_per_atom": 0.23, "unenhanced_sommerfeld_coefficient_mJ_per_K2_per_mol_of_atoms": 0.54, "density_g_per_cm3": 4.21, "volume_Å3_per_atom": 35.96, "magnetic_order": "antiferromagnetic", "kind_of_order_is_decided_in_this_method": true, "net_moment_μB_per_formula_unit": 0.0, "dimensions_of_bonding": 3, "is_polar": false, "nearest_neighbours_Å": {"Si–Si": 2.46, "Ba–O": 2.51}, "neighbours": {"Ba1": "1 O at 2.95 Å and 4 Si at 3.36 Å", "Ba2": "1 O at 2.51 Å and 3 Si (2 at 3.40 and 1 at 3.62 Å)", "Ba3": "3 O (1 at 2.55 and 2 at 2.62 Å) [BaO₃, with angles of 88 and 137°]", "Si": "1 Si at 2.46 Å and 7 Ba (4 at 3.36, 2 at 3.40 and 1 at 3.62 Å) [1 more Ba at 3.98 Å]", "O": "5 Ba (4 at 2.51 to 2.62 and 1 at 2.95 Å)"}, "shortest_distances_of_other_pairs_Å": {"Ba–Ba": 3.69}, "energy_above_hull_meV_per_atom": null}, "measured": ["Measured on Ba3SiO (orthorhombic inverse perovskite, Pnma): band gap 0.62 eV (ceramic, 300 K, diffuse reflectance)."], "notes_on_the_results": {"notes": ["A learned potential took the first steps in at least one of the crystal's relaxations, and DFT finished the one that gave this structure. No distortion of lower symmetry was looked for, except any that an order of spins or orbitals brings, so the crystal may be unstable against one.", "The energy above the hull has no value, since the competing phases weren't searched for spins that no one atom holds, which could lower them too. Nor were the elements, so the formation energy may be too low. The crystal's state without spin lies at least 116 meV per atom above the hull, by our list of measured and predicted phases in the same method, and perhaps much more. Another structure of this formula, one from the Materials Project in space group Pnma, lies 116 meV per atom below the crystal's state without spin.", "The states at the Fermi level are averaged over about 0.1 eV. Its bands overlap so little that this average may be what gives it most of them, so they and the Sommerfeld coefficient are only rough.", "Through their 1 O, Ba1 and Ba2 each share corners with 4 Ba (Ba–O–Ba 84 to 170°). Through its 3 O, Ba3 shares edges with 2 Ba, and corners with 8 Ba (Ba–O–Ba 84 to 170°). That count leaves out Si.", "The crystal's strongest bonds, judged by their lengths, formed layers before its relaxation, and now form a three-dimensional network. A bond that joins them, Ba–Si, has shortened from 3.98 to 3.62 Å.", "The spin density's absolute value adds up to 0.61 μB per formula unit, and the moments within atomic spheres, without their signs, to 0.04. Before it's relaxed, this state lies 8.3 meV per atom below the one without spin. Another pattern of the spins is too close in energy to rank, so the pattern is in doubt, and with it the bands near the Fermi level. DFT often gives a metal weak moments that the real one lacks, so this one's may not be real.", "It has no gap, as the valence and conduction bands overlap, by at least 0.11 eV."], "on_the_method": {"known_error": "On compounds with a large volume per atom in our tests, it missed measured formation enthalpies by 0.06 eV per atom and volumes by 1.7% on average. Its competing phases and elements may have used any of our builds. Put on one zero, their energies agreed within 0.13 meV per atom in nine of ten, but about one magnetic run in fifty ended in another state."}}, "run_times": {"relaxation_and_ground_state": ["The learned potential PET-MAD, first guess at the structure, which DFT may not use (10 atoms): 9 s on 4 vCPUs (Intel Xeon).", "r²SCAN+rVV10 single point, 2 runs (10 atoms, 30 k-points, spin-polarised): 29 to 31 s each on 4 vCPUs (AMD EPYC).", "r²SCAN+rVV10 single point, 2 runs (10 atoms, 120 k-points, light settings): 6 s and 18 s (spin-polarised) on 16 vCPUs (AMD EPYC).", "r²SCAN+rVV10 relaxation, 4 runs (10 atoms): from 7 s (48 k-points, 2 steps) to 17 s (120 k-points, 9 steps) on 16 vCPUs (AMD EPYC), summing to 50 s.", "r²SCAN+rVV10 single point, 25 runs: from 10 s (10 atoms, 48 k-points, light settings) to 3.2 min (10 atoms, 288 k-points, spin-polarised) on 4 vCPUs (Intel Xeon), summing to 22 min.", "r²SCAN+rVV10 single point, 2 runs (20 atoms, 144 k-points, spin-polarised): 78 to 85 s each on 16 vCPUs (Intel Xeon).", "r²SCAN+rVV10 relaxation (20 atoms, 144 k-points, spin-polarised, 6 steps): 2.4 min on 16 vCPUs (Intel Xeon).", "r²SCAN+rVV10 single point with band energies, 2 runs (20 atoms, 144 k-points, spin-polarised): 82 s (bands at 60 k-points) and 10 min (bands at 211 k-points) on 16 vCPUs (Intel Xeon).", "Together these used 6.4 vCPU-hours."]}}